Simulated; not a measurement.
{"formula": "Sr2PtZn4Ge3", "space_group": "P-4m2", "property": "electric field gradients and quadrupole couplings", "method": {"name": "r²SCAN", "program": "dft", "known_error": "These runs use's own PAW data, which differ from the ground state's."}, "notes": ["The gradients are for atoms at rest. Vzz is the tensor's principal value of largest size. A coupling is the size of eQVzz/h, for the isotope's tabulated quadrupole moment Q (Stone, IAEA, INDC(NDS)-0833, 2021). A site's number counts its element's sites in the structure's order.", "Spin–orbit coupling is left out, which can move the gradients at and beside Pt. In our tests it moved some heavy elements' by next to nothing, and Bi's in Bi₂Se₃ by over half.", "We haven't compared a gradient at Pt with measurement, so the known error doesn't cover it."], "caution": "Some of these results are doubtful; see the notes after them.", "structure": {"cell": {"a": 4.341, "c": 10.555}, "sites": [["Sr", "2g", 0, 0.5, 0.2442], ["Pt", "1a", 0, 0, 0], ["Zn", "1c", 0.5, 0.5, 0.5], ["Zn", "1d", 0, 0, 0.5], ["Zn", "2g", 0, 0.5, 0.8727], ["Ge", "1b", 0.5, 0.5, 0], ["Ge", "2g", 0, 0.5, 0.6354]], "relaxed_in": "r²SCAN", "starting_structure": "a calculated one from the Alexandria database"}, "values": {"sites": {"Sr": {"Vzz_1e21_V_per_m2": 0.98, "asymmetry": 1.0, "isotope": "87Sr", "quadrupole_coupling_size_MHz": 7.26, "highest_NQR_line_MHz": 1.11}, "Pt": {"Vzz_1e21_V_per_m2": 13.9, "asymmetry": 0.0, "Vzz_axis": "along c"}, "Zn1": {"Vzz_1e21_V_per_m2": -2.24, "asymmetry": 0.0, "isotope": "67Zn", "quadrupole_coupling_size_MHz": 6.61, "highest_NQR_line_MHz": 1.98}, "Zn2": {"Vzz_1e21_V_per_m2": -1.76, "asymmetry": 0.0, "isotope": "67Zn", "quadrupole_coupling_size_MHz": 5.2, "highest_NQR_line_MHz": 1.56}, "Zn3": {"Vzz_1e21_V_per_m2": -1.9, "asymmetry": 0.95, "isotope": "67Zn", "quadrupole_coupling_size_MHz": 5.61, "highest_NQR_line_MHz": 1.5}, "Ge1": {"Vzz_1e21_V_per_m2": -14.1, "asymmetry": 0.0, "isotope": "73Ge", "quadrupole_coupling_size_MHz": 66.7, "highest_NQR_line_MHz": 11.1}, "Ge2": {"Vzz_1e21_V_per_m2": 0.65, "asymmetry": 0.82, "isotope": "73Ge", "quadrupole_coupling_size_MHz": 3.07, "highest_NQR_line_MHz": 0.482}}}, "ground_state": {"method": "r²SCAN", "program": "dft", "energy_above_hull_meV_per_atom": 61, "magnetic_order": "none"}, "notes_on_the_results": {"notes": ["By Löwdin's projections in the DFT code, Pt's d orbitals hold 9.27 electrons, and dxy + dx²−y² − (dxz + dyz)/2 − dz² is −0.04, with z along the axis of Vzz. These counts move charge from anions to cations, so they compare only between sites with like neighbours, and to about 0.03 electron. A positive imbalance makes Vzz more positive, but uneven p orbitals, which aren't counted, often outweigh it.", "The gradient at Pt is what is left of large parts that cancel.", "At Sr, Zn1, Zn2, Zn3, Ge1 and Ge2, a coarser mesh of k-points may change the gradient by up to a quarter, or by 0.04 × 10²¹ V/m² where it is small.", "Where the asymmetry is near 1, Vzz's sign and axis say little."]}, "run_times": {"this_property": ["r²SCAN single point with electric field gradients (10 atoms, 1,960 k-points): 2.9 min on 4 vCPUs (Intel Xeon).", "r²SCAN single point with electric field gradients on a coarser k-mesh as a check (10 atoms, 968 k-points): 68 s on 4 vCPUs (Intel Xeon).", "r²SCAN single point (10 atoms, 432 k-points): 45 s on 4 vCPUs (AMD EPYC).", "Together these used 19 vCPU-minutes."]}}